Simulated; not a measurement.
{"formula": "Ba4CoTi2O10", "space_group": "Cmce", "property": "dielectric response", "method": {"name": "r²SCAN+U (U = 2.3 eV on Co and 1.4 eV on Ti) finite displacements for the vibrations and the Born charges, by forces and Berry phases, and HSE06 perturbation theory for the electronic permittivity, at 0 K, in its magnetic order", "program": "dft", "known_error": "In our tests of this method on magnetic insulators in which HSE06 gave a value, most of them with a U, the electronic permittivity was typically 5% from the measured one (12 crystals, whose mean errors reached 10%), and the static one typically 7% (15, many measured at room temperature, whose mean errors reached 21%)."}, "notes": ["Perturbation theory here doesn't take r²SCAN with spin, so the electronic permittivity is HSE06's, on the same structure.", "The indices and the reflectance, at normal incidence, hold well below the gap and above the vibrations, and the polarisability is by Clausius and Mossotti's relation. A single permittivity is a mean over directions, and the single index and the reflectance follow from the mean electronic permittivity. The principal indices are listed lowest first, and the birefringence is their spread.", "Tensors have x along a and y in the plane of a and b, and a Born tensor is that of the atom at its site's listed position, with a row for each direction of the field. An element's sites are numbered in the structure's order.", "The listed frequencies are harmonic, at Γ and transverse, with each degenerate set given once, and a negative one is imaginary. Stability away from Γ wasn't calculated.", "The remaining notes are on the crystal's structure and ground state.", "In our tests on oxides, the gap in r²SCAN with a U missed measured ones by 0.5 eV on average, and was about as often too wide as too narrow.", "r²SCAN+U can choose the wrong magnetic order, or give one to a crystal that really has none."], "caution": "The crystal's structure or ground state is in some doubt; see the notes after the results.", "structure": {"cell": {"a": 5.768, "b": 13.309, "c": 12.911}, "sites": [["Ba", "8f", 0, 0.0343, 0.362], ["Ba", "8f", 0, 0.2373, 0.0996], ["Co", "4a", 0, 0, 0], ["Ti", "8f", 0, 0.1309, 0.8477], ["O", "8e", 0.25, 0.3798, 0.25], ["O", "8f", 0, 0.0352, 0.1413], ["O", "8f", 0, 0.2342, 0.3621], ["O", "16g", 0.2207, 0.1011, 0.9654]], "relaxed_in": "r²SCAN+U (U = 2.3 eV on Co and 1.4 eV on Ti)", "starting_structure": "a guess, made by putting other elements into another crystal's structure, and relaxing or resizing it with learned potentials"}, "values": {"static_permittivity": null, "electronic_permittivity": 4.41, "ionic_permittivity": null, "refractive_index": 2.1, "principal_refractive_indices": [2.055, 2.107, 2.138], "birefringence": 0.083, "reflectance_below_the_gap": 0.126, "electronic_polarisability_Å3_per_formula_unit": 31.5, "static_permittivity_tensor": null, "electronic_permittivity_tensor": [[4.22, 0, 0], [0, 4.44, 0], [0, 0, 4.57]], "born_charges_e": [{"site": "Ba1", "mean": 2.87, "tensor": [[3.1, 0, 0], [0, 2.72, 0.11], [0, 0.16, 2.78]]}, {"site": "Ba2", "mean": 2.88, "tensor": [[2.72, 0, 0], [0, 3.5, 0.73], [0, 0.5, 2.41]]}, {"site": "Co", "mean": 2.58, "tensor": [[1.93, 0, 0], [0, 2.6, -0.27], [0, -0.66, 3.2]]}, {"site": "Ti", "mean": 5.1, "tensor": [[4.91, 0, 0], [0, 4.56, -0.69], [0, -0.73, 5.84]]}, {"site": "O1", "mean": -2.9, "tensor": [[-3.8, 0, 1.91], [0, -1.32, 0], [1.95, 0, -3.59]]}, {"site": "O2", "mean": -2.28, "tensor": [[-1.55, 0, 0], [0, -2.24, -0.2], [0, -0.16, -3.04]]}, {"site": "O3", "mean": -2.48, "tensor": [[-1.77, 0, 0], [0, -4.07, 0.25], [0, 0.24, -1.62]]}, {"site": "O4", "mean": -2.24, "tensor": [[-2.29, -0.38, -0.09], [-0.43, -2.23, 0.32], [-0.13, 0.58, -2.19]]}], "infrared_active_frequencies_cm-1": [58, 66, 67, 89, 96, 96, 129, 129, 134, 139, 149, 154, 157, 186, 200, 224, 235, 240, 281, 288, 293, 328, 345, 384, 391, 414, 424, 426, 455, 460, 470, 498, 512, 515, 557, 562, 564, 597, 644, 702, 776], "permittivity_that_each_adds": null, "other_optical_frequencies_cm-1": [-442, -420, 60, 68, 69, 78, 80, 91, 96, 107, 108, 109, 113, 114, 117, 126, 126, 146, 151, 158, 164, 173, 175, 213, 216, 220, 225, 262, 268, 274, 276, 294, 305, 315, 332, 342, 353, 364, 374, 392, 405, 424, 430, 438, 445, 450, 453, 457, 481, 530, 542, 543, 555, 582, 584, 663, 707, 800], "highest_polar_longitudinal_frequency_cm-1": 805}, "ground_state": {"method": "r²SCAN+U", "program": "dft", "energy_above_hull_meV_per_atom": 0, "magnetic_order": "ferromagnetic", "kind_of_order_is_decided_in_this_method": false}, "notes_on_the_results": {"notes": ["The static permittivity is too unsure to count as a result. A vibration at Γ is imaginary, at 442i cm⁻¹, so in r²SCAN+U the crystal would distort, unless zero-point motion or heat holds it. The ions' response holds only at a minimum. Moving the atoms along the vibration at 442i cm⁻¹ would lower the space group to P2_1/c. As calculated, the static permittivity would be 23.1 along a, 17.0 along b and 35.3 along c, with a mean of 25.2.", "The lowest optical vibration's kinetic energy is 80% O and 19% Ti, and the highest one's 95% O.", "By site, the lowest vibration's kinetic energy is 73% O4 and 19% Ti.", "The structure's symmetry forbids piezoelectricity.", "For comparison, the crystal was relaxed again and calculated wholly in PBEsol, with a U of 3.32 eV on Co. Its volume there is 2.6% smaller. Its gap on the k-mesh is then 1.27 eV. That gives a mean electronic permittivity of 5.27 and a static one of 29.3, with the lowest vibration at 54 cm⁻¹. That relaxation, and any run in PBEsol with phonons or Berry phases, count in this record's times, but not in its values.", "The remaining notes are on the crystal's structure and ground state.", "The magnetic order is undecided, since the lowest states are too close to rank with confidence.", "The gap depends on the order: in r²SCAN+U and on the same k-points, another state, with opposed spins and no net moment, has a gap that is 0.07 eV wider."]}, "run_times": {"this_property": ["r²SCAN+U finite-difference Γ-point phonons with their ground state (34 atoms, 40 k-points, spin-polarised): 44 min on 16 vCPUs (Intel Xeon).", "r²SCAN+U single point with Berry-phase polarisation, 32 runs (34 atoms, 75 k-points, spin-polarised): 12 s to 5.7 min each on 16 vCPUs, summing to 90 min.", "HSE06 single point (34 atoms, 12 k-points, spin-polarised): 7.4 min on 16 vCPUs (Intel Xeon).", "HSE06 DFPT permittivity and Born charges with their ground state (34 atoms, 12 k-points, spin-polarised): 36 min on 32 vCPUs (Intel Xeon).", "PBEsol+U single point, 2 runs (34 atoms, 24 k-points, spin-polarised): 59 to 71 s each on 4 vCPUs (Intel Xeon).", "PBEsol+U single point (34 atoms, 80 k-points, spin-polarised): 71 s on 16 vCPUs (Intel Xeon).", "PBEsol+U search for the lowest filling of the orbitals (34 atoms, 12 k-points, spin-polarised, light settings): 20 min on 4 vCPUs (Intel Xeon).", "PBEsol+U relaxation (34 atoms, 24 k-points, spin-polarised, 7 steps): 41 s on 16 vCPUs (Intel Xeon).", "PBEsol+U single point with band energies, 2 runs (34 atoms, 80 k-points, spin-polarised): 43 s (bands at 18 k-points) and 83 s (bands at 51 k-points) on 16 vCPUs (Intel Xeon).", "PBEsol+U DFPT Γ-point phonons, permittivity and Born charges with their ground state (34 atoms, 48 k-points, 192-point k-mesh for the field's response in a reduced basis, spin-polarised): 96 min on 32 vCPUs (Intel Xeon).", "Together these used 110 vCPU-hours."]}}